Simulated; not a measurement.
{"formula": "Cu2GaBS4", "space_group": "I-4", "property": "point defect", "of": {"defect": "Ga vacancy"}, "method": {"name": "r²SCAN supercell at one k-point, searched from several starting structures in PBEsol, corrected for its size, and set against HSE06's band edges", "program": "VASP 6.6.1, with our DFT code for the band edges and the permittivity, and pydefect 0.10.1 for the correction", "known_error": "This sort of defect wasn't checked systematically, but donors' levels deeper than 0.1 eV were 0.4 eV from measured ones on average, and anion vacancies' 0.6 eV; formation energies were 0.5 eV off for Schottky and Frenkel pairs, nearly all in halides, and a like calculation of neutral oxygen vacancies was 0.8 eV off."}, "notes": ["Charges from +3 to −3 were calculated, in a supercell of 48 atoms whose images lie 9.5 Å apart. There, at one mean-value k-point, away from Γ, VASP relaxed 36 defect structures with PBEsol, and then, with r²SCAN, the best at each charge that the defect held. A relaxation stops, often at its first step in the second functional, once it is predicted to gain under 4 meV more in the first or 8 meV in the second, and that gain is counted. One that runs out of steps may have up to 50 meV left. The size correction (after Kumagai and Oba) uses a static permittivity of 9.4 to 9.7 by axis.", "At a charge of −1 or above, the vacancy's holes can bond the anions around it in many ways. So further starting structures brought those anions together, or moved one towards the empty site. The most promising new structures, if any, were also relaxed in r²SCAN, and count where it finds them clearly lower. A still lower one isn't ruled out.", "The remaining notes are on the crystal's structure and ground state.", "r²SCAN puts Cu's and Ag's filled d levels too high, so such a compound's gap is typically 0.6 to 1.1 eV too narrow, and can close."], "caution": "Some of these results are doubtful; see the notes after them.", "values": {"host_band_gap_eV": 3.08, "stable_charges": [0, -1, -2, -3], "further_charges_may_be_stable": true, "transition_levels": [{"charges": "0/-1", "above_valence_band_eV": null, "below_conduction_band_eV": null}, {"charges": "-1/-2", "above_valence_band_eV": null, "below_conduction_band_eV": null}, {"charges": "-2/-3", "above_valence_band_eV": null, "below_conduction_band_eV": null}], "formation_energy_with_fermi_level_at_valence_band_top_eV": {"+1": 2.63, "0": null, "-1": null, "-2": null, "-3": 5.31}, "formation_energy_with_fermi_level_in_mid_gap_eV": null, "growth_for_these_energies": {"favours_the_defect": "most", "chemical_potentials_from_elements_at_0_K_eV": {"Ga": -1.77}, "in_equilibrium_with": ["the phases into which the crystal would decompose, in its place", "solid CuBS₂ from the Materials Project", "solid CuGaS₂ from the Materials Project", "solid B₂S₃ from our own calculations", "solid Cu₃BS₄ from Alexandria"]}, "opposite_growth": {"chemical_potentials_from_elements_at_0_K_eV": {"Ga": -1.36}, "in_equilibrium_with": ["the phases into which the crystal would decompose, in its place", "solid CuBS₂ from the Materials Project", "solid CuGaS₂ from the Materials Project", "solid CuB₄S₂ from our own calculations"], "adds_to_formation_energy_eV": 0.41}, "unpaired_electrons": {"-1": 2, "-2": 1, "-3": 0}}, "structure": {"cell": {"a": 5.138, "c": 9.851}, "sites": [["Cu", "2a", 0, 0, 0], ["Cu", "2c", 0, 0.5, 0.25], ["Ga", "2b", 0, 0, 0.5], ["B", "2d", 0, 0.5, 0.75], ["S", "8g", 0.2185, 0.2778, 0.8627]], "relaxed_in": "r²SCAN", "starting_structure": "a calculated one from the Open Quantum Materials Database"}, "ground_state": {"method": "r²SCAN", "program": "our DFT code", "energy_above_hull_meV_per_atom": 9, "magnetic_order": "none"}, "notes_on_the_results": {"notes": ["Aligned by the mean electrostatic potential, HSE06's valence-band top lies 0.71 eV below r²SCAN's, and its conduction-band bottom 0.16 eV above r²SCAN's, whose gap is 2.20 eV with the supercell's settings. Unless it is said below, a deep level stays put while those edges move, so its depth changes by that edge's shift.", "The level (0/−1) isn't given: a further hole may well be held like the one before it, but this method can't show how deeply. It isn't known whether the defect can turn positive. It isn't clear whether one of its orbitals shifts with a band edge from r²SCAN to HSE06, which leaves its formation energy, its level (−1/−2) and its level (−2/−3) unsettled.", "At a charge of −3, its 4 nearest S (at first 2.29 Å away) move about 0.1 Å inwards. At a charge of −2, with one unpaired electron and 59% of the atoms' spin on three S and four Cu, its 4 nearest S (at first 2.29 Å away) move about 0.1 Å inwards. At a charge of −1, with two unpaired electrons, its 4 nearest S (at first 2.29 Å away) move about 0.05 Å inwards.", "At a charge of +1 it or the atoms near it can rearrange, but the best such structure that was found misses being stable by 0.70 eV where it comes nearest: one S atom nearby moves 2.1 Å, into the empty site, and then has 2 S at 2.07 to 2.16 Å.", "These energies put the crystal 9 meV per atom above its competing phases of other formulas, which is within the functional's error, so it is taken as level with them, which narrows the chemical potentials' range or fixes them.", "At a charge of −1 the defect can capture an electron from the conduction-band bottom, which frees 1.72 eV. Its luminescence isn't settled, since its level (−1/−2) turns on whether one of its orbitals moves with a band edge, which is in doubt, so these numbers are only for information. The atoms then move, by 0.9 amu^½ Å in mass-weighted distance, and give 0.10 eV to phonons, so the emission peaks at 1.62 eV. Of that relaxation, 0.06 eV is the correction for the cell's size, mostly for the ions' polarisation beyond it. The motion and its forces are only those within the cell. They relax too little within the cell for the phonons' energy to be told from noise, but by a classical estimate the band is 0.17 eV wide at half its height at 300 K. As it came, that energy is 45 meV, for a Huang–Rhys factor of 2.3, which is only for information. The two states' parabolas cross 6.4 eV up, which is the classical barrier to capture without light. Any error in HSE06's gap passes into these energies.", "These further numbers aren't settled. By r²SCAN's own states, at +3, +2, +1, 0, −1, −2 and −3, (0/−1) lies 0.22 eV inside the valence band. At a charge of −2 the search for a trapped hole found one that is bound by 1.51 eV, but only 18% of it lies on its leading atom. The distortion that traps the hole costs 0.12 eV, so that its light would peak at 1.46 eV.", "These numbers aren't settled, and are only for information. With the Fermi level at the valence-band top, the formation energy came out at 1.93 eV or less at a charge of 0, 2.10 eV at −1 and 3.46 eV at −2. A bound isn't a run's energy, but that of the next charge with a weakly bound carrier added. Counted from the valence-band top, the runs put the level (−1/−2) at 1.36 eV and the level (−2/−3) at 1.86 eV. In mid-gap the formation energy came out at 0.38 eV.", "With the Fermi level at the valence-band top, the formation energy is 3.94 eV at a charge of +3 and 2.25 eV at +2. By these runs those charges are never stable, and in a larger cell the defect may not keep them.", "With the Fermi level less than 1.31 eV below the conduction-band bottom its energy is below zero, so it would form until it had pushed the Fermi level back.", "The size correction reaches 2.8 eV, so the energy at a charge of −3 is less sure. Each charge's spin was chosen at a k-point that splits degenerate levels, and in PBEsol unless another came close there, so a higher one may be the true one. Only the nearest neighbours are listed, so longer bonds may be left out. HSE06 often makes so wide a gap too narrow, by a few tenths of an eV or, in the widest, by over 2 eV, so levels may lie further from one edge or both than is given, and one just inside the true gap may be missed. The edges' error also passes into the formation energies of charged states, and of those with a shallow or localised carrier."]}, "run_times": {"this_property": ["Our DFT code, r²SCAN single point (8 atoms, 75 k-points): 9 s on 4 vCPUs (AMD EPYC).", "Our DFT code, HSE06 single point with band energies (8 atoms, 75 k-points, bands at 5 k-points): 46 s on 16 vCPUs (AMD EPYC).", "Our DFT code, r²SCAN single point with band energies (8 atoms, 128 k-points, bands at 4 k-points): 9 s on 4 vCPUs (AMD EPYC).", "Our DFT code, r²SCAN DFPT Γ-point phonons, permittivity and Born charges with their ground state (8 atoms, 128 k-points, further k-points of its own for the field's response): 21 s on 16 vCPUs (AMD EPYC).", "pydefect, finite-size charge corrections, 49 runs: 2 to 3 s each on 4 vCPUs (AMD EPYC), summing to 1.9 min.", "Its runs, timed or not, include those on the perfect crystal, and any on an element, but not those behind its hull of competing phases."]}}